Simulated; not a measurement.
{"formula": "AgCuS", "space_group": "Pnma", "property": "spin–orbit splittings at the band edges", "method": {"name": "r²SCAN with spin–orbit coupling", "program": "dft", "known_error": "In our tests on 11 semiconductors with no atom heavier than tellurium, r²SCAN's split-off energies were typically 5% under the measured ones (in Carrier and Wei, arXiv:cond-mat/0403409), while its gaps are usually too narrow, and its spin splittings have had only one test against measurement (Sakano et al., arXiv:1205.3005)."}, "notes": ["The bands, and so the gap, were made self-consistent with spin–orbit coupling, with no atom moved.", "The crystal has an inversion, which with time reversal keeps every level twofold, so no band's spins are split.", "The remaining notes are on the crystal's structure and ground state.", "A measured crystal that otherwise matches it is reported with a distortion to a lower symmetry, which the calculated one lacks.", "r²SCAN puts Cu's and Ag's filled d levels too high, so such a compound's gap is typically 0.6 to 1.1 eV too narrow, and can close."], "values": {"r²SCAN_gap_without_the_coupling_eV": 0.65, "r²SCAN_gap_with_the_coupling_eV": 0.65, "valence_top_at": "Γ", "conduction_bottom_at": "Γ", "valence_spin_splitting_meV": 0, "valence_spin_splitting_coefficient_α_eV_Å": 0, "conduction_spin_splitting_meV": 0, "conduction_spin_splitting_coefficient_α_eV_Å": 0}, "measured": ["Measured on AgCuS (room-temperature orthorhombic (beta), Cmc21): band gap 0.9 eV (optical diffuse reflectance)."], "structure": {"cell": {"a": 8.156, "b": 3.98, "c": 6.577}, "sites": [["Ag", "4c", 0.0127, 0.25, 0.1787], ["Cu", "4c", 0.24, 0.25, 0.8015], ["S", "4c", 0.2268, 0.25, 0.4519]], "relaxed_in": "r²SCAN", "starting_structure": "a measured one from the Crystallography Open Database"}, "ground_state": {"method": "r²SCAN", "program": "dft", "energy_above_hull_meV_per_atom": 17, "magnetic_order": "none"}, "notes_on_the_results": {"notes": ["Without the coupling, neither edge is a threefold level that lies clear of the other bands, so no split-off energy is given.", "The remaining notes are on the crystal's structure and ground state.", "The crystal's relaxation began in space group Pmc2_1 with 12 atoms in the primitive cell, and ended within 0.03 Å of the higher symmetry of space group Pnma."]}, "run_times": {"this_property": ["r²SCAN+SOC single point with band energies (12 atoms, 72 k-points, with a search for the band edges over many further k-points): 25 s on 16 vCPUs (AMD EPYC)."]}}